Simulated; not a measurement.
{"formula": "SrLaZn2", "space_group": "P4/mmm", "property": "Bader charges", "method": {"name": "r²SCAN, with Bader's analysis of the density", "program": "our DFT code", "known_error": "In our tests on over 100 crystals, our DFT code's and VASP's mean charges of an element differed by 0.01 e in the median, and by about 0.3 e at most, in perchlorates, where our DFT code's match a calculation with all the electrons."}, "notes": ["A Bader charge is not an oxidation state: in a salt it's usually smaller, and in an alloy it also counts how the atoms share the space.", "Our own script averages the atoms' charges, and gives any maximum of the density on a bond between two like atoms of a non-metal or metalloid to those atoms.", "Electrons between the atoms, as in an electride, count as an atom's unless the density has a maximum there."], "caution": "The crystal's structure or ground state is in some doubt; see the notes after the results.", "structure": {"cell": {"a": 3.836, "c": 7.584}, "sites": [["Sr", "1a", 0, 0, 0], ["La", "1b", 0, 0, 0.5], ["Zn", "2h", 0.5, 0.5, 0.2738]], "relaxed_in": "r²SCAN", "starting_structure": "a calculated one from the Alexandria database"}, "values": {"mean_charges_e": {"Sr": 1.24, "La": 1.12, "Zn": -1.18}, "mean_basin_volumes_Å3": {"Sr": 22.1, "La": 26.0, "Zn": 31.7}}, "ground_state": {"method": "r²SCAN", "program": "our DFT code", "energy_above_hull_meV_per_atom": 45, "magnetic_order": "ferromagnetic", "kind_of_order_is_decided_in_this_method": false}, "notes_on_the_results": {"notes": ["The remaining notes are on the crystal's structure and ground state.", "The magnetic order is undecided, since a rougher run with opposed spins, which are slight within the atomic spheres, ended near or below parallel spins and wasn't followed up. DFT often gives a metal weak moments that the real one lacks, so this one's may not be real."]}, "run_times": {"this_property": ["Our DFT code, r²SCAN single point with Bader charges (4 atoms, 1,960 k-points, spin-polarised): 69 s on 4 vCPUs (AMD EPYC)."]}}